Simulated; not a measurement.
{"formula": "SrAg2F6", "space_group": "Cmcm", "property": "band gap and magnetic moments under pressure", "method": {"name": "r²SCAN, from cells of slightly less and more volume with the shape and atoms relaxed, at 0 K", "program": "dft", "known_error": "In our tests of r²SCAN on nine mostly stiff crystals without moments, the gap's dE/d ln V was on average 1.0 eV from the measured one and its dE/dP 7 meV per GPa, though a soft crystal's error per GPa can be many times that, and those tests say nothing of a magnet's slopes."}, "notes": ["The remaining notes are on the crystal's structure and ground state.", "r²SCAN can choose the wrong magnetic order, or give one to a crystal that really has none."], "caution": "Some of these results are doubtful; see the notes after them.", "structure": {"cell": {"a": 11.743, "b": 8.568, "c": 5.717}, "sites": [["Ag", "8g", 0.2359, 0.1071, 0.25], ["Sr", "4c", 0, 0.7993, 0.25], ["F", "8e", 0.1191, 0, 0], ["F", "16h", 0.1447, 0.3242, 0.5057]], "relaxed_in": "r²SCAN", "starting_structure": "a calculated one from the Alexandria database"}, "values": {"gap_slope_with_pressure_meV_per_GPa": 14.0, "gap_slope_with_log_volume_eV": -0.51, "least_direct_gap_slope_with_log_volume_eV": -0.41, "log_moment_slope_with_log_volume": 0.07, "hydrostatic_bulk_modulus_GPa": 36.4}, "ground_state": {"method": "r²SCAN", "program": "dft", "energy_above_hull_meV_per_atom": 102, "band_gap_eV": 1.21, "magnetic_order": "antiferromagnetic"}, "notes_on_the_results": {"notes": ["With 2% less and more volume (steps of 0.02 in ln V), and the shape and atoms relaxed, in the same magnetic order, the pressure changes by +0.77 and −0.69 GPa, which is a bulk modulus of 36.4 GPa. Each 1% of volume changes a by 0.09%, b by 0.64% and c by 0.27%.", "The r²SCAN gap changes by +10 meV when squeezed and by −11 meV when stretched, so dE/d ln V is −0.51 eV and dE/dP is 14.0 meV per GPa.", "The least direct gap changes by +8 meV when squeezed and by −9 meV when stretched, so its dE/d ln V is −0.41 eV and its dE/dP is 11.2 meV per GPa.", "The integral of the spin density's size, which is 0.24 μB per atom, changes by −0.14% when squeezed and by +0.12% when stretched, so d ln m/d ln V is 0.07.", "A slope of under 1 eV in the volume is within the method's error, so even its sign is unsure.", "The remaining notes are on the crystal's structure and ground state.", "The crystal's relaxation began in space group C2/c with 18 atoms in the primitive cell, and ended within 0.03 Å of the higher symmetry of space group Cmcm.", "Without a U, the gap in r²SCAN of a compound with moments on an open d shell can be several times too narrow."]}, "run_times": {"this_property": ["r²SCAN relaxation in a fixed cell, 11 runs (36 atoms, 75 k-points, spin-polarised): from 83 s (2 steps) to 6.8 min (6 steps) on 16 vCPUs (Intel Xeon), summing to 46 min.", "r²SCAN single point with band energies, 3 runs (36 atoms, 75 k-points, bands at 22 k-points, spin-polarised): 53 to 95 s each on 16 vCPUs (Intel Xeon), summing to 3.6 min.", "Together these used 13 vCPU-hours."]}}